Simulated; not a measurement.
{"formula": "GaSe", "space_group": "P-6m2", "property": "refractive index and optical absorption", "method": {"name": "r²SCAN+rVV10 by independent particles, moved to HSE06's gap, without excitons, local fields, phonons or spin–orbit coupling", "program": "dft", "known_error": "In our tests on 54 crystals with direct gaps over 1.2 eV, it missed the refractive index measured below the gap by 3% on average, while Abbe numbers were about a quarter too high, and absorption near the edge was often only half the measured."}, "notes": ["Local fields would lower the index and the absorption most for light polarised perpendicular to its layers. In our tests on four layered semiconductors, that index less the one within the layers was 0.2 to 0.6 too high, so a large birefringence may be half the real one, and a small one many times too small or of the wrong sign.", "The onsets share the error of HSE06's gap. In our tests on 150 semiconductors to which it gave 1 to 4 eV, HSE06 missed the measured gap by 0.3 eV on average, and was up to about 1 eV too narrow in ionic ones.", "The remaining notes are on the crystal's structure and ground state.", "The gap in r²SCAN+rVV10 is typically 20 to 30% too narrow, by our tests."], "caution": "Some of these results are doubtful; see the notes after them.", "values": {"refractive_index_at_long_wavelengths": 2.68, "electronic_permittivity": 7.16, "refractive_index_at_589_nm": 2.9, "refractive_index_at_589_nm_by_polarisation": {"across c": 2.89, "along c": 2.92}, "birefringence_at_long_wavelengths": 0.051, "birefringence_at_589_nm": 0.03, "abbe_number": null, "onset_of_direct_absorption_at_1_per_μm_eV": 2.1, "onset_above_band_gap_eV": 0.25, "onset_of_direct_absorption_at_10_per_μm_eV": 3.58, "direct_absorption_at_589_nm_per_μm": 1.0, "efficiency_of_an_ideal_solar_cell_0.5_μm_thick_by_direct_absorption_percent": 17.9}, "measured": ["The measured electronic permittivity is 7.45, in the basal plane, from channel spectra (Leung et al., Journal of Physics and Chemistry of Solids, 1966).", "Measured: electronic permittivity 6.73 (ε, in the basal plane, infrared reflectivity).", "Measured: refractive index 2.993 (at 630 nm, in the basal plane, quoted from Abdullaev 1975).", "Measured: refractive index 2.506 (at 1000 nm, along c, Mueller-matrix imaging ellipsometry).", "Measured: size of the birefringence 0.34 (hexagonal, P-6m2, approximate).", "Measured: size of the birefringence 0.34."], "structure": {"cell": {"a": 3.755, "c": 16.064}, "sites": [["Ga", "2g", 0, 0, 0.0757], ["Ga", "2h", "1/3", "2/3", 0.4243], ["Se", "2g", 0, 0, 0.3523], ["Se", "2i", "2/3", "1/3", 0.1477]], "relaxed_in": "r²SCAN+rVV10", "starting_structure": "a measured one from the Crystallography Open Database"}, "ground_state": {"method": "r²SCAN+rVV10", "program": "dft", "energy_above_hull_meV_per_atom": 0, "magnetic_order": "none"}, "notes_on_the_results": {"notes": ["Every transition is moved up by 0.42 eV, which makes the least direct gap 1.85 eV, as in HSE06. That is also its band gap.", "The transition across r²SCAN+rVV10's least direct gap, at Γ, is allowed: its Kane energy 2|p|²/m is 2.9 eV, as a mean over polarisations (0.00 across c and 8.8 along c).", "Some polarisation reaches 1 per μm at 1.88 eV, and at 3.15 eV all of them do, a spread of 1.27 eV. By axis, it is first reached at 3.15 eV across c and 1.88 eV along c.", "Up to 9 eV, the mean ε₂, smoothed, has peaks of 18 at 5.4 eV and 9.6 at 7.5 eV.", "Light of 589 nm lies above the direct gap, so the index there is the real part of a complex one, which we haven't tested and which can change fast with the wavelength. The mean index rises by 0.1216 from 656 to 486 nm, for an Abbe number of 15.6, which doesn't count, since the crystal absorbs at or near those wavelengths.", "Sunlight (AM1.5G) offers 18.4 mA/cm² above the band gap of 1.85 eV, of which a film 500 nm thick on a mirror, with no reflection at its front, absorbs 12.7. With only the radiative loss of a perfect absorber with that gap, a film's efficiency would be 17.9%."]}, "run_times": {"this_property": ["HSE06 single point with band energies (8 atoms, 98 k-points, bands at 3 k-points): 56 s on 16 vCPUs (AMD EPYC).", "r²SCAN+rVV10 single point with independent-particle optics, 2 runs (8 atoms, 128 k-points): 30 s (1 k-point for the optics, 13 empty bands) and 5.0 min (37 empty bands) on 4 vCPUs (Intel Xeon).", "Together these used 37 vCPU-minutes."]}}